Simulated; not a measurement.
{"series": "dissociative adsorption, as the crystal changes (reaction: Ga(C₂H₅)₃(g) → Ga(C₂H₅)₂* + C₂H₅*; face: (10-10); cover of the other sites: none; site: two top atoms that face each other across a trough)", "what_changes": "the crystal", "about": "These values are gathered from the members' own records, and the series may have further members that aren't given here. A pair of members is compared in the methods that have both. The methods disagree on it if two put it in opposite orders, each by more than any stated margin, and it's otherwise too close to tell if one is within that margin. Signs are counted likewise. A percentage is null where the mean size is within the margin. Agreement between methods doesn't show that they're right.", "quantities": [{"quantity": "the barrier from the lowest earlier minimum on the surface to the saddle, in eV"}, {"quantity": "the largest rise on the whole way from the reactants to the products, any desorption included, in eV"}, {"quantity": "the saddle's energy from the gas, in eV", "methods_and_checks": ["Plane-wave PAW DFT on slabs in the DFT code, with no zero-point terms. A learned potential proposed the structures, r²SCAN+rVV10 converged them, and any other method is a single point on those. This sort of step missed our check against measurements. Against 3 measured activation energies of hydrides' and HCl's sticking on Si(001) and Ge(001), with zero-point terms added and the lowest of our mechanisms for each, r²SCAN+rVV10 was off by 0.33 eV on average (98% of their mean size), and too low in each. On the same structures the error was 0.26 eV (77%) in HSE06-D3(BJ), 0.21 eV (62%) in rev-vdW-DF2, 0.19 eV (57%) in RPBE. An apparent activation energy of sticking is only a rough measure of the saddle's energy from the gas. RPBE has no dispersion term, so can put a state that dispersion binds, as it does a large adsorbed molecule, far too high. The methods' agreement is therefore also counted without it."], "members": [{"member": "AlN, at two top atoms that face each other across a trough (bare Al and bare N)", "note": "Its own record lists a doubt. In its lowest product a fragment is also bonded to a further atom of the surface, and other members may have missed such a form. Its saddle is very loose, or another motion's.", "r²SCAN+rVV10": -2.4, "HSE06-D3(BJ)": -2.7, "rev-vdW-DF2": -2.02, "RPBE": -0.38, "ωB97M-V": -2.46}, {"member": "InN, at two top atoms that face each other across a trough (bare In and bare N)", "r²SCAN+rVV10": -2.16, "HSE06-D3(BJ)": -2.32, "rev-vdW-DF2": -1.76, "RPBE": -0.33}], "agreement": {"margin": 0.03, "all methods but RPBE": {"on_each_member's_sign": {"agree": 2, "disagree": 0}, "on_each_pair's_order": {"agree": 1, "disagree": 0}}, "all methods": {"on_each_member's_sign": {"agree": 2, "disagree": 0}, "on_each_pair's_order": {"agree": 1, "disagree": 0}}, "HSE06-D3(BJ) against r²SCAN+rVV10": {"on_each_member's_sign": {"agree": 2, "disagree": 0}, "on_each_pair's_order": {"agree": 1, "disagree": 0}, "mean_difference": -0.23, "mean_absolute_difference_as_percent_of_the_mean_size": 10.1, "mean_absolute_difference_in_changes_between_members_as_percent_of_their_mean_size": 58.3}, "rev-vdW-DF2 against r²SCAN+rVV10": {"on_each_member's_sign": {"agree": 2, "disagree": 0}, "on_each_pair's_order": {"agree": 1, "disagree": 0}, "mean_difference": 0.39, "mean_absolute_difference_as_percent_of_the_mean_size": 17.1, "mean_absolute_difference_in_changes_between_members_as_percent_of_their_mean_size": 8.3}, "RPBE against r²SCAN+rVV10": {"on_each_member's_sign": {"agree": 2, "disagree": 0}, "on_each_pair's_order": {"agree": 1, "disagree": 0}, "mean_difference": 1.93, "mean_absolute_difference_as_percent_of_the_mean_size": 84.4, "mean_absolute_difference_in_changes_between_members_as_percent_of_their_mean_size": 79.2}}}, {"quantity": "the adsorption energy, in eV", "methods_and_checks": ["Plane-wave PAW DFT on slabs in the DFT code, with no zero-point terms. A learned potential proposed the structures, r²SCAN+rVV10 converged them, and any other method is a single point on those. This sort of step missed our check against measurements. Against 3 measured activation energies of hydrides' and HCl's sticking on Si(001) and Ge(001), with zero-point terms added and the lowest of our mechanisms for each, r²SCAN+rVV10 was off by 0.33 eV on average (98% of their mean size), and too low in each. On the same structures the error was 0.26 eV (77%) in HSE06-D3(BJ), 0.21 eV (62%) in rev-vdW-DF2, 0.19 eV (57%) in RPBE. An apparent activation energy of sticking is only a rough measure of the saddle's energy from the gas. RPBE has no dispersion term, so can put a state that dispersion binds, as it does a large adsorbed molecule, far too high. The methods' agreement is therefore also counted without it."], "members": [{"member": "AlN, at two top atoms that face each other across a trough (bare Al and bare N)", "note": "Its own record lists a doubt. In its lowest product a fragment is also bonded to a further atom of the surface, and other members may have missed such a form.", "r²SCAN+rVV10": -2.64, "HSE06-D3(BJ)": -2.91, "rev-vdW-DF2": -2.22, "RPBE": -0.52, "ωB97M-V": -2.72}, {"member": "InN, at two top atoms that face each other across a trough (bare In and bare N)", "r²SCAN+rVV10": -2.23, "HSE06-D3(BJ)": -2.38, "rev-vdW-DF2": -1.8, "RPBE": -0.37}], "agreement": {"margin": 0.03, "all methods but RPBE": {"on_each_member's_sign": {"agree": 2, "disagree": 0}, "on_each_pair's_order": {"agree": 1, "disagree": 0}}, "all methods": {"on_each_member's_sign": {"agree": 2, "disagree": 0}, "on_each_pair's_order": {"agree": 1, "disagree": 0}}, "HSE06-D3(BJ) against r²SCAN+rVV10": {"on_each_member's_sign": {"agree": 2, "disagree": 0}, "on_each_pair's_order": {"agree": 1, "disagree": 0}, "mean_difference": -0.21, "mean_absolute_difference_as_percent_of_the_mean_size": 8.6, "mean_absolute_difference_in_changes_between_members_as_percent_of_their_mean_size": 29.3}, "rev-vdW-DF2 against r²SCAN+rVV10": {"on_each_member's_sign": {"agree": 2, "disagree": 0}, "on_each_pair's_order": {"agree": 1, "disagree": 0}, "mean_difference": 0.425, "mean_absolute_difference_as_percent_of_the_mean_size": 17.5, "mean_absolute_difference_in_changes_between_members_as_percent_of_their_mean_size": 2.4}, "RPBE against r²SCAN+rVV10": {"on_each_member's_sign": {"agree": 2, "disagree": 0}, "on_each_pair's_order": {"agree": 1, "disagree": 0}, "mean_difference": 1.99, "mean_absolute_difference_as_percent_of_the_mean_size": 81.7, "mean_absolute_difference_in_changes_between_members_as_percent_of_their_mean_size": 63.4}}}, {"quantity": "the reaction energy, in eV", "methods_and_checks": ["Plane-wave PAW DFT on slabs in the DFT code, with no zero-point terms. A learned potential proposed the structures, r²SCAN+rVV10 converged them, and any other method is a single point on those. This sort of step missed our check against measurements. Against 3 measured activation energies of hydrides' and HCl's sticking on Si(001) and Ge(001), with zero-point terms added and the lowest of our mechanisms for each, r²SCAN+rVV10 was off by 0.33 eV on average (98% of their mean size), and too low in each. On the same structures the error was 0.26 eV (77%) in HSE06-D3(BJ), 0.21 eV (62%) in rev-vdW-DF2, 0.19 eV (57%) in RPBE. An apparent activation energy of sticking is only a rough measure of the saddle's energy from the gas. RPBE has no dispersion term, so can put a state that dispersion binds, as it does a large adsorbed molecule, far too high. The methods' agreement is therefore also counted without it."], "members": [{"member": "AlN, at two top atoms that face each other across a trough (bare Al and bare N)", "note": "Its own record lists a doubt. In RPBE another of its products lies lower. In its lowest product a fragment is also bonded to a further atom of the surface, and other members may have missed such a form.", "r²SCAN+rVV10": -3.07, "HSE06-D3(BJ)": -3.43, "rev-vdW-DF2": -2.63, "RPBE": -0.82, "ωB97M-V": -3.19}, {"member": "InN, at two top atoms that face each other across a trough (bare In and bare N)", "r²SCAN+rVV10": -2.44, "HSE06-D3(BJ)": -2.62, "rev-vdW-DF2": -2.08, "RPBE": -0.75}], "agreement": {"margin": 0.03, "all methods but RPBE": {"on_each_member's_sign": {"agree": 2, "disagree": 0}, "on_each_pair's_order": {"agree": 1, "disagree": 0}}, "all methods": {"on_each_member's_sign": {"agree": 2, "disagree": 0}, "on_each_pair's_order": {"agree": 1, "disagree": 0}}, "HSE06-D3(BJ) against r²SCAN+rVV10": {"on_each_member's_sign": {"agree": 2, "disagree": 0}, "on_each_pair's_order": {"agree": 1, "disagree": 0}, "mean_difference": -0.27, "mean_absolute_difference_as_percent_of_the_mean_size": 9.8, "mean_absolute_difference_in_changes_between_members_as_percent_of_their_mean_size": 28.6}, "rev-vdW-DF2 against r²SCAN+rVV10": {"on_each_member's_sign": {"agree": 2, "disagree": 0}, "on_each_pair's_order": {"agree": 1, "disagree": 0}, "mean_difference": 0.4, "mean_absolute_difference_as_percent_of_the_mean_size": 14.5, "mean_absolute_difference_in_changes_between_members_as_percent_of_their_mean_size": 12.7}, "RPBE against r²SCAN+rVV10": {"on_each_member's_sign": {"agree": 2, "disagree": 0}, "on_each_pair's_order": {"agree": 1, "disagree": 0}, "mean_difference": 1.97, "mean_absolute_difference_as_percent_of_the_mean_size": 71.5, "mean_absolute_difference_in_changes_between_members_as_percent_of_their_mean_size": 88.9}}}]}